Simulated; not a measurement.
{"formula": "YAgPb", "space_group": "P-62m", "property": "orbital make-up of the electronic states", "method": {"name": "r²SCAN, with Löwdin's projections of the states", "program": "our DFT code", "known_error": "In our tests on 61 crystals, our DFT code and VASP agreed within 0.05 eV on a centre and 1 point on a share nine times in ten, but another choice of orbitals often changes a share by 10 to 60% of itself, and typically moves a centre by 0.1 eV, or by 0.3 for an early metal's d and 0.7 for a metal's p."}, "notes": ["Our DFT code projects the states on free atoms' orbitals, made orthogonal by Löwdin's method, and our own script averages over energy, so counts and shares are approximate.", "A shell's centre is the mean energy of the middle 80% of its filled states, over all its element's atoms, and its marks are the means around their 10% and 90% points. Its count includes its share of the bonds, so a formally empty shell has one too.", "Energies are from the Fermi level, and states are counted down to −12 eV, or −17 for Y 4d, Pb 6s and Pb 6p. A shell may have gaps between its marks, so its centre is a mean and needn't be a level. Weight in a distant band can pull a mark far out, and the centre too.", "Densities of states are of both spins, and are converged to about 5%, except beside narrow peaks and in dips. Those at the Fermi level are averaged over about 0.1 eV, so beside a steep edge they take in its tail.", "The rest of the states lies in shells that aren't named, such as most elements' outer s, or in no orbital, as between the atoms. Most metals' empty p shells aren't projected on, so their neighbours' counts and shares take in part of that weight.", "The d shell of Y is wide enough to take in part of the neighbours' states, so its weight in the filled states and at the Fermi level can be too high.", "These states are calculated without spin–orbit coupling, which would split Pb 6p.", "The remaining notes are on the crystal's structure and ground state.", "A real form can lie above another if it is made at high pressure or temperature. DFT can also misrank two forms, as r²SCAN puts rutile above anatase, and hcp Co above bcc."], "caution": "The crystal's structure or ground state is in some doubt; see the notes after the results.", "values": {"filled_shells": {"Y 4d": {"electrons_per_atom": 2.0, "centre_eV": -2.25, "lower_mark_eV": -7.1, "upper_mark_eV": -0.6}, "Ag 4d": {"electrons_per_atom": 9.8, "centre_eV": -5.16, "lower_mark_eV": -5.7, "upper_mark_eV": -4.4}, "Pb 6s": {"electrons_per_atom": 1.5, "centre_eV": -9.4, "lower_mark_eV": -10.0, "upper_mark_eV": -5.7}, "Pb 6p": {"electrons_per_atom": 3.3, "centre_eV": -2.52, "lower_mark_eV": -5.3, "upper_mark_eV": -0.9}}, "states_at_the_fermi_level_per_eV_per_atom": 0.13, "mean_states_per_eV_per_atom_in_ranges_from_the_fermi_level": {"−1.5 to 0 eV": 0.45, "−0.3 to 0 eV": 0.13, "0 to 0.3 eV": 0.14, "0 to 1.5 eV": 0.59}, "shares_at_the_fermi_level_percent": {"Y 4d": 70, "Pb 6p": 20, "Ag 4d": 3, "Pb 6s": 1, "the rest": 6}, "states_at_the_fermi_level_per_eV_per_atom_of_its_element": {"Y 4d": 0.27, "Ag 4d": 0.013, "Pb 6s": 0.002, "Pb 6p": 0.079}}, "structure": {"cell": {"a": 7.527, "c": 4.513}, "sites": [["Y", "3f", 0.4241, 0, 0], ["Ag", "3g", 0.7527, 0, 0.5], ["Pb", "1a", 0, 0, 0], ["Pb", "2d", "1/3", "2/3", 0.5]], "relaxed_in": "r²SCAN", "starting_structure": "a calculated one from the Materials Project"}, "ground_state": {"method": "r²SCAN", "program": "our DFT code", "energy_above_hull_meV_per_atom": 20, "magnetic_order": "none"}, "notes_on_the_results": {"notes": ["Within 1.5 eV of the Fermi level the density of states, per eV and atom and averaged over about 0.1 eV, is highest (0.95) at +0.75 eV. Within 1.5 eV of the Fermi level it is lowest (0.11) at −0.05 eV.", "The remaining notes are on the crystal's structure and ground state.", "The crystal lies 20 meV per atom above another structure of this formula, one built by analogy with a form of TbAgPb, in space group P6_3mc."]}, "run_times": {"this_property": ["Our DFT code, r²SCAN single point with density of states (9 atoms, 288 k-points, 1,500-point k-mesh for the density of states): 30 s on 16 vCPUs (AMD EPYC)."]}}